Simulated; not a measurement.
{"formula": "C13H9BF2N2S", "space_group": "Cc", "property": "orbital make-up of the electronic states", "method": {"name": "r²SCAN+rVV10, with Löwdin's projections of the states", "program": "our DFT code", "known_error": "In our tests on 61 crystals, our DFT code and VASP agreed within 0.05 eV on a centre and 1 point on a share nine times in ten, but another choice of orbitals often changes a share by 10 to 60% of itself, and typically moves a centre by 0.1 eV, or by 0.3 for an early metal's d and 0.7 for a metal's p."}, "notes": ["Our DFT code projects the states on free atoms' orbitals, made orthogonal by Löwdin's method, and our own script averages over energy, so counts and shares are approximate.", "A shell's centre is the mean energy of the middle 80% of its filled states, over all its element's atoms, and its marks are the means around their 10% and 90% points. Its count includes its share of the bonds, so a formally empty shell has one too.", "What a shell has below the lowest energy that is counted, as in the 2s bands of N, O and F, is left out, so its count can be short.", "Energies are from the valence-band top, and states are counted down to −12 eV. A shell may have gaps between its marks, so its centre is a mean and needn't be a level. Weight in a distant band can pull a mark far out, and the centre too.", "The shares of the highest filled and the lowest empty state are means over any states that are degenerate with them. Those within 0.3 eV can differ, since a flatter band nearby can outweigh that state.", "The rest of the states lies in shells that aren't named, such as most elements' outer s, or in no orbital, as between the atoms."], "caution": "The crystal's structure or ground state is in some doubt; see the notes after the results.", "values": {"filled_shells": {"C 2p": {"electrons_per_atom": 2.8, "centre_eV": -4.78, "lower_mark_eV": -9.3, "upper_mark_eV": -0.6}, "H 1s": {"electrons_per_atom": 0.7, "centre_eV": -6.44, "lower_mark_eV": -9.8, "upper_mark_eV": -4.1}, "B 2p": {"electrons_per_atom": 1.1, "centre_eV": -6.81, "lower_mark_eV": -9.6, "upper_mark_eV": -4.6}, "N 2p": {"electrons_per_atom": 3.5, "centre_eV": -5.49, "lower_mark_eV": -9.9, "upper_mark_eV": -1.1}, "S 3p": {"electrons_per_atom": 3.7, "centre_eV": -3.5, "lower_mark_eV": -7.3, "upper_mark_eV": -0.9}, "F 2p": {"electrons_per_atom": 5.5, "centre_eV": -4.64, "lower_mark_eV": -7.2, "upper_mark_eV": -3.1}}, "shares_within_0.3_eV_of_the_valence_band_top_percent": {"C 2p": 97, "S 3p": 1, "N 2p": 1, "the rest": 1}, "shares_within_0.3_eV_of_the_conduction_band_bottom_percent": {"C 2p": 86, "N 2p": 7, "S 3p": 3, "F 2p": 1, "the rest": 2}, "shares_of_the_highest_filled_state_percent": {"C 2p": 98, "the rest": 1}, "shares_of_the_lowest_empty_state_percent": {"C 2p": 86, "N 2p": 8, "S 3p": 3, "F 2p": 1, "the rest": 2}}, "structure": {"cell": {"a": 16.335, "b": 10.049, "c": 7.445, "beta": 110.05}, "sites": [["C", "4a", 0, 0.0235, 0], ["C", "4a", 0.0471, 0.1331, 0.0813], ["C", "4a", 0.13, 0.432, 0.5326], ["C", "4a", 0.1443, 0.4313, 0.0237], ["C", "4a", 0.2274, 0.4057, 0.1511], ["C", "4a", 0.2622, 0.4719, 0.7374], ["C", "4a", 0.3309, 0.0931, 0.9548], ["C", "4a", 0.3433, 0.4393, 0.8741], ["C", "4a", 0.361, 0.3065, 0.9354], ["C", "4a", 0.3891, 0.333, 0.5062], ["C", "4a", 0.4117, 0.117, 0.0972], ["C", "4a", 0.4084, 0.4585, 0.456], ["C", "4a", 0.4308, 0.2509, 0.0861], ["H", "4a", 0.0294, 0.0656, 0.4681], ["H", "4a", 0.0737, 0.3732, 0.4549], ["H", "4a", 0.1167, 0.1469, 0.1273], ["H", "4a", 0.1004, 0.361, 0.9296], ["H", "4a", 0.2608, 0.3113, 0.1765], ["H", "4a", 0.2928, 0.0028, 0.9215], ["H", "4a", 0.3263, 0.2931, 0.4958], ["H", "4a", 0.4501, 0.0447, 0.1982], ["H", "4a", 0.487, 0.3042, 0.1774], ["B", "4a", 0.2122, 0.2232, 0.6964], ["N", "4a", 0.2002, 0.3742, 0.6595], ["N", "4a", 0.3008, 0.2062, 0.858], ["S", "4a", 0.4806, 0.2413, 0.6065], ["F", "4a", 0.1455, 0.1712, 0.7512], ["F", "4a", 0.2128, 0.1591, 0.5294]], "relaxed_in": "r²SCAN+rVV10", "starting_structure": "a measured one from the Crystallography Open Database"}, "ground_state": {"method": "r²SCAN+rVV10", "program": "our DFT code", "energy_above_hull_meV_per_atom": 220, "magnetic_order": "none"}, "notes_on_the_results": {"notes": ["The remaining notes are on the crystal's structure and ground state.", "Its volume ends 6% smaller than in the measured structure from which it began. The calculation leaves out thermal and zero-point expansion.", "In our tests on crystals of molecules, so narrow a gap in r²SCAN+rVV10 was typically 25 to 40% narrower than HSE06's, which may itself be too narrow."]}, "run_times": {"this_property": ["Our DFT code, r²SCAN+rVV10 single point with density of states (56 atoms, 36 k-points, 392-point k-mesh for the density of states): 4.9 min on 16 vCPUs (Intel Xeon)."]}}